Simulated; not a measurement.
{"formula": "Gd3BiRu4O14", "space_group": "R-3m", "property": "Mössbauer parameters", "of": {"nucleus": "155Gd"}, "method": {"name": "r²SCAN", "program": "dft", "known_error": "In our tests its isomer shifts missed 17 measured ones by 0.02 mm/s on average, of a range of 0.7."}, "notes": ["The parameters are for atoms at rest. Velocities are for the γ ray of 86.5 keV. The coupling is eQVzz, for the ground level's tabulated quadrupole moment Q of +1270 mb (Stone, IAEA, INDC(NDS)-0833, 2021).", "The isomer shift is against a source in SmPd₃, from the density at the nucleus by a straight line that is fitted to the measured shifts of 17 sites. Thirteen of those sites are in closely related silicides, and none is in an oxide. In our tests on three metals, Vzz was 0.4 to 1.6 times the measured one.", "Spin–orbit coupling is left out, which can move the gradients at and beside Gd and Bi. In our tests it moved some heavy elements' by next to nothing, and Bi's in Bi₂Se₃ by over half.", "The gradients are those of the magnetic state, whose order, uneven filling of the orbitals or slight distortion can give a site a gradient or an asymmetry that the structure's symmetry forbids.", "A range runs over a site's atoms, which the magnetic state makes differ.", "The remaining notes are on the crystal's structure and ground state.", "The magnetic orders were compared without spin–orbit coupling, which is strong on Ru, and can change which is lowest.", "r²SCAN can choose the wrong magnetic order, or give one to a crystal that really has none."], "caution": "The crystal's structure or ground state is in some doubt; see the notes after the results.", "structure": {"cell": {"a": 7.27, "c": 17.707}, "sites": [["Gd", "9d", 0.5, 0, 0.5], ["Bi", "3a", 0, 0, 0], ["Ru", "3b", 0, 0, 0.5], ["Ru", "9e", 0.5, 0, 0], ["O", "6c", 0, 0, 0.1275], ["O", "18h", 0.1371, 0.8629, 0.6944], ["O", "18h", 0.1391, 0.8609, 0.4447]], "relaxed_in": "r²SCAN", "starting_structure": "a calculated one from the Alexandria database"}, "values": {"sites": {"Gd": {"isomer_shift_mm_per_s": 0.54, "quadrupole_coupling_mm_per_s": -11.02, "Vzz_1e21_V_per_m2": -25.0, "asymmetry": {"from": 0.07, "to": 0.09}, "Vzz_axis": "towards a neighbouring O"}}}, "ground_state": {"method": "r²SCAN", "program": "dft", "energy_above_hull_meV_per_atom": 3, "magnetic_order": "antiferromagnetic"}, "notes_on_the_results": {"notes": ["No hyperfine field is given, since in our tests at Eu and Gd its contact part was 3 to 8 times the whole measured field.", "The remaining notes are on the crystal's structure and ground state.", "In its magnetic order, a distortion shifts atoms by up to 0.09 Å, which is averaged out in the structure that is given.", "The ground state's band edges weren't searched for again with spin–orbit coupling, so its gap with that may be too wide.", "Without a U, the gap in r²SCAN of a compound with moments on an open d shell can be several times too narrow."]}, "run_times": {"this_property": ["r²SCAN single point with electric field gradients (44 atoms, 216 k-points, spin-polarised): 28 min on 16 vCPUs (Intel Xeon)."]}}